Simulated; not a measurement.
{"material": "amorphous Ta₂Zr₂O₉ on Si", "family": "amorphous insulators on silicon, germanium and other cubic channels", "design": {"channel": "Si", "host": "Zr", "guest": "Ta", "share": 0.5, "nitrogen": 0}, "what": "one periodic stack of amorphous Ta₂Zr₂O₉ and Si(001), with two interfaces", "formula": "Ta16Zr16O88Si88", "method": "A stack is periodic, with two abrupt interfaces on Si(001), and has no native oxide, interlayer, hydrogen or fixed charge. The insulator has just enough extra anions to take the electrons of the faces' cut bonds. The insulator was melted and quenched between the faces by the learned potential PET-MAD, with every mass set to 25 u, under restraints that keep the channel whole, its back bonds free of anions, the anions apart and the film unpolarised. Then r²SCAN relaxed it for up to about eight steps at one k-point, with the channel's inner planes held, and lined up the two sides by the potentials at their atoms. The insulator's edges are medians over 6 cells of the glass alone, which PET-MAD quenched and r²SCAN relaxed. They are from PBE0 with 1/ε∞ of exact exchange, in one snapshot of PET-MAD's zero-point and 300 K vibrations. The channel's edges are HSE06's at r²SCAN's lattice, with the valence edge raised as spin–orbit coupling raises r²SCAN's. The code is our DFT code, but for the channel's lattice and spin–orbit shift and the glass's ε∞, which are VASP's.", "check_against_measurements": {"summary": "This method failed its check, against internal photoemission from one group on 12 channels and photoemission from seven groups on silicon. Between channels, a change in the insulator's conduction edge over the channel's valence edge was 0.68 eV off (root mean square), where 0.5 was allowed and predicting no change gives 0.70. A change of insulator was 0.69 eV off for electrons, against 0.64, and 0.87 for holes, against 0.92. Without silica, both were about twice as far off as predicting no change. Against internal photoemission, the conduction edges of insulators other than silica lay 0.5 eV too low on silicon, on average, and 0.5 eV too high on germanium. Barriers for holes were 0.7 eV too high on average, and Al₂O₃'s and HfO₂'s on silicon 0.9 to 2.3 eV too high. Nine of the alloy channels weren't compared, SiGe among them. The channel's gap, which the barrier for electrons subtracts, is unchecked, as are the density, the permittivity and the bonds.", "properties": {}}, "caveats": ["The potential feels no long-range field, and it sets where the ions near the interface end up, and so the interface's dipole. Melting eight pairs again in r²SCAN moved their mean barriers by up to 0.7 eV, and the standard errors leave that out.", "A stack has a gap if r²SCAN gives it over 0.3 eV at its one k-point. The others are averaged in, and the mean is unsound if they are the majority.", "By our own rule, a cell is partly crystallised if its cations' strongest Bragg peak is over half a perfect crystal's. Glassy ones have 0.15 to 0.4 of it, and some lie between.", "The hybrid's gaps of these glasses can miss those of real films by about 2 eV either way. Silica's is 9.9 eV against a measured 8.9 (Afanas'ev and Stesmans, 2000)."], "against_photoemission": "This very pair wasn't compared. In the check's Ta₂O₅ on Si, the barrier for holes is 0.53 eV above one group's measured value. In the check's ZrO₂ on Si, the insulator's conduction edge over the channel's valence edge is 0.57 eV below the median of 3 series of measurements (whose values span 1.0 eV), and the barrier for holes is 0.30 eV above the median of 3 series of measurements (whose values span 0.6 eV). This design may miss by another amount.", "this_stack": {"electron_barrier_ev": 1.082, "hole_barrier_ev": 3.352, "r2scan_gap_at_one_k_point_ev": 1.146}, "mean_of_all_stacks": {"electron_barrier_ev": 0.8, "hole_barrier_ev": 3.636, "percent_with_a_gap": 100.0}, "partly_crystallised": false, "strongest_bragg_peak_of_the_cations": 0.29, "mean_atom_of_the_channel_faces": {"bonds_to_insulator_anions": 2.0, "bonds_to_insulator_cations": 0.0, "bonds_along_the_face": 0.0, "share_with_under_four_bonds": 0.0}, "largest_force_left_ev_angstrom": 0.059, "quench_ps": 14.1, "structure_from_learned_potential": {"lattice_angstrom": [[10.88, 0.0, 0.0], [0.0, 10.88, 0.0], [0.0, 0.0, 31.488]], "sites_fractional": [["Si", 0.9688, 0.9909, 0.4297], ["Si", 0.2511, 0.274, 0.4317], ["Si", 0.0265, 0.515, 0.4301], ["Si", 0.2231, 0.7296, 0.4368], ["Si", 0.5159, 0.0147, 0.4332], ["Si", 0.7278, 0.2166, 0.4275], ["Si", 0.4816, 0.4534, 0.434], ["Si", 0.7782, 0.7707, 0.4321], ["Si", 0.1281, 0.3807, 0.3839], ["Si", 0.3672, 0.1229, 0.3923], ["Si", 0.1232, 0.8765, 0.3923], ["Si", 0.3787, 0.6222, 0.3959], ["Si", 0.622, 0.3647, 0.3868], ["Si", 0.868, 0.1197, 0.3826], ["Si", 0.6252, 0.8721, 0.3905], ["Si", 0.8774, 0.6229, 0.3899], ["Si", 0.9993, 0.2507, 0.3445], ["Si", 0.248, 0.9982, 0.3474], ["Si", 0.0009, 0.7506, 0.3465], ["Si", 0.2578, 0.5068, 0.3454], ["Si", 0.4927, 0.2431, 0.3453], ["Si", 0.7429, 0.993, 0.3433], ["Si", 0.4985, 0.7464, 0.3484], ["Si", 0.7491, 0.4987, 0.3468], ["Si", 0.125, 0.125, 0.3023], ["Si", 0.375, 0.375, 0.3023], ["Si", 0.125, 0.625, 0.3023], ["Si", 0.375, 0.875, 0.3023], ["Si", 0.625, 0.125, 0.3023], ["Si", 0.875, 0.375, 0.3023], ["Si", 0.625, 0.625, 0.3023], ["Si", 0.875, 0.875, 0.3023], ["Si", 0.0, 0.0, 0.2591], ["Si", 0.25, 0.25, 0.2591], ["Si", 0.0, 0.5, 0.2591], ["Si", 0.25, 0.75, 0.2591], ["Si", 0.5, 0.0, 0.2591], ["Si", 0.75, 0.25, 0.2591], ["Si", 0.5, 0.5, 0.2591], ["Si", 0.75, 0.75, 0.2591], ["Si", 0.125, 0.375, 0.2159], ["Si", 0.375, 0.125, 0.2159], ["Si", 0.125, 0.875, 0.2159], ["Si", 0.375, 0.625, 0.2159], ["Si", 0.625, 0.375, 0.2159], ["Si", 0.875, 0.125, 0.2159], ["Si", 0.625, 0.875, 0.2159], ["Si", 0.875, 0.625, 0.2159], ["Si", 0.0, 0.25, 0.1728], ["Si", 0.25, 0.0, 0.1728], ["Si", 0.0, 0.75, 0.1728], ["Si", 0.25, 0.5, 0.1728], ["Si", 0.5, 0.25, 0.1728], ["Si", 0.75, 0.0, 0.1728], ["Si", 0.5, 0.75, 0.1728], ["Si", 0.75, 0.5, 0.1728], ["Si", 0.125, 0.125, 0.1296], ["Si", 0.375, 0.375, 0.1296], ["Si", 0.125, 0.625, 0.1296], ["Si", 0.375, 0.875, 0.1296], ["Si", 0.625, 0.125, 0.1296], ["Si", 0.875, 0.375, 0.1296], ["Si", 0.625, 0.625, 0.1296], ["Si", 0.875, 0.875, 0.1296], ["Si", 0.9977, 0.0012, 0.0851], ["Si", 0.2479, 0.2536, 0.0858], ["Si", 0.9925, 0.503, 0.0865], ["Si", 0.2473, 0.756, 0.0852], ["Si", 0.4939, 0.0019, 0.0858], ["Si", 0.7505, 0.2542, 0.086], ["Si", 0.4963, 0.5006, 0.0859], ["Si", 0.7514, 0.751, 0.0867], ["Si", 0.1155, 0.3776, 0.0446], ["Si", 0.3689, 0.128, 0.0411], ["Si", 0.1207, 0.878, 0.0396], ["Si", 0.3683, 0.6253, 0.0431], ["Si", 0.6259, 0.38, 0.0426], ["Si", 0.8769, 0.1325, 0.0422], ["Si", 0.6235, 0.8744, 0.0453], ["Si", 0.8718, 0.6282, 0.0412], ["Si", 0.0144, 0.2432, 0.9966], ["Si", 0.217, 0.0312, 0.9969], ["Si", 0.0175, 0.7284, 0.9969], ["Si", 0.2187, 0.5189, 0.0023], ["Si", 0.5259, 0.2285, 0.0024], ["Si", 0.7308, 0.0199, 0.0046], ["Si", 0.5159, 0.7317, 0.003], ["Si", 0.7225, 0.5289, 0.9981], ["O", 0.499, 0.5195, 0.8256], ["Zr", 0.6107, 0.0576, 0.5687], ["Zr", 0.6013, 0.4457, 0.7215], ["O", 0.5312, 0.1737, 0.6136], ["Zr", 0.6796, 0.7367, 0.5354], ["O", 0.7455, 0.3478, 0.5789], ["O", 0.2345, 0.2493, 0.9008], ["O", 0.7225, 0.7952, 0.8927], ["O", 0.196, 0.7072, 0.8865], ["O", 0.7344, 0.4364, 0.8662], ["O", 0.1596, 0.2485, 0.4719], ["Zr", 0.4802, 0.3352, 0.6268], ["O", 0.4987, 0.3095, 0.6922], ["O", 0.4267, 0.8052, 0.8727], ["O", 0.7875, 0.0843, 0.595], ["Ta", 0.8905, 0.1492, 0.8294], ["Ta", 0.1399, 0.5466, 0.7668], ["O", 0.2452, 0.0419, 0.6424], ["O", 0.6155, 0.2031, 0.5273], ["O", 0.1215, 0.6241, 0.9847], ["O", 0.8691, 0.978, 0.7896], ["O", 0.3641, 0.3655, 0.4459], ["O", 0.6238, 0.1183, 0.9926], ["O", 0.1149, 0.1352, 0.9836], ["O", 0.4136, 0.7426, 0.7956], ["Ta", 0.4003, 0.9099, 0.9194], ["O", 0.8092, 0.0153, 0.8745], ["O", 0.9627, 0.3095, 0.9544], ["O", 0.8255, 0.2784, 0.6569], ["O", 0.8201, 0.9684, 0.6956], ["O", 0.5695, 0.8277, 0.7204], ["O", 0.2292, 0.6555, 0.7366], ["O", 0.2638, 0.7887, 0.4826], ["Zr", 0.7501, 0.869, 0.826], ["O", 0.4019, 0.53, 0.8994], ["O", 0.7752, 0.5175, 0.7051], ["O", 0.6226, 0.1185, 0.4435], ["O", 0.2656, 0.9791, 0.9505], ["O", 0.4983, 0.7276, 0.5253], ["O", 0.6139, 0.4771, 0.6417], ["Ta", 0.9819, 0.2557, 0.4859], ["O", 0.0823, 0.8973, 0.6907], ["O", 0.6831, 0.9131, 0.5388], ["Ta", 0.8524, 0.8743, 0.9138], ["Ta", 0.3841, 0.8512, 0.5218], ["O", 0.7341, 0.7163, 0.7964], ["O", 0.2088, 0.396, 0.7589], ["O", 0.4857, 0.5747, 0.7216], ["O", 0.7342, 0.6961, 0.5983], ["Zr", 0.3731, 0.3639, 0.9186], ["O", 0.9048, 0.5019, 0.6246], ["O", 0.7848, 0.9647, 0.9601], ["O", 0.878, 0.8787, 0.4439], ["Zr", 0.417, 0.9263, 0.8121], ["O", 0.0372, 0.0636, 0.8578], ["O", 0.3289, 0.8351, 0.6762], ["O", 0.5925, 0.9544, 0.8262], ["Ta", 0.2331, 0.9746, 0.7056], ["O", 0.9504, 0.7929, 0.866], ["O", 0.9502, 0.2233, 0.7801], ["O", 0.6161, 0.6309, 0.986], ["O", 0.308, 0.8138, 0.5752], ["Ta", 0.6099, 0.3954, 0.8252], ["O", 0.1214, 0.6219, 0.4471], ["Ta", 0.6181, 0.3744, 0.5293], ["Zr", 0.9205, 0.4194, 0.6811], ["O", 0.5209, 0.0234, 0.9154], ["O", 0.9969, 0.5132, 0.7321], ["O", 0.8074, 0.267, 0.4681], ["O", 0.5647, 0.93, 0.6263], ["O", 0.4304, 0.9964, 0.557], ["O", 0.5628, 0.4495, 0.4779], ["O", 0.2752, 0.4345, 0.9655], ["Zr", 0.1208, 0.2275, 0.7538], ["O", 0.4902, 0.4033, 0.5643], ["O", 0.744, 0.2445, 0.9196], ["O", 0.5159, 0.2854, 0.8672], ["O", 0.9204, 0.7635, 0.7401], ["O", 0.7041, 0.5354, 0.5433], ["O", 0.9793, 0.5246, 0.8951], ["Zr", 0.6263, 0.9641, 0.6876], ["O", 0.3087, 0.9063, 0.7545], ["O", 0.9862, 0.0823, 0.4704], ["O", 0.9562, 0.7823, 0.9531], ["O", 0.5399, 0.3202, 0.7706], ["Ta", 0.9465, 0.9274, 0.7314], ["O", 0.6435, 0.11, 0.7308], ["Zr", 0.6356, 0.1498, 0.8853], ["O", 0.721, 0.2003, 0.829], ["Ta", 0.8687, 0.2274, 0.6007], ["O", 0.2569, 0.1609, 0.7125], ["O", 0.7139, 0.4654, 0.7789], ["O", 0.7372, 0.7108, 0.4765], ["Ta", 0.1932, 0.1295, 0.8618], ["O", 0.2084, 0.2062, 0.8117], ["Ta", 0.4877, 0.1696, 0.7359], ["Zr", 0.8395, 0.6034, 0.7634], ["O", 0.9345, 0.2796, 0.8654], ["O", 0.0921, 0.0371, 0.7487], ["O", 0.0627, 0.298, 0.6945], ["Ta", 0.7419, 0.5272, 0.6047], ["O", 0.4474, 0.0429, 0.6938], ["O", 0.2978, 0.3372, 0.6292], ["O", 0.4896, 0.277, 0.9556], ["O", 0.4568, 0.95, 0.4748], ["Ta", 0.0517, 0.6471, 0.8634], ["Zr", 0.4052, 0.7386, 0.7298], ["Zr", 0.378, 0.9268, 0.6195], ["O", 0.987, 0.4287, 0.4701], ["Ta", 0.8552, 0.3831, 0.9098], ["O", 0.4262, 0.0957, 0.7849], ["Zr", 0.3625, 0.6361, 0.8516], ["Zr", 0.1829, 0.2193, 0.6509], ["O", 0.1995, 0.5684, 0.8255], ["O", 0.9508, 0.2579, 0.5421], ["O", 0.4549, 0.8041, 0.9622], ["O", 0.0361, 0.2035, 0.615], ["O", 0.3106, 0.9998, 0.8634], ["O", 0.7787, 0.4803, 0.9539], ["O", 0.9881, 0.6008, 0.8056]]}, "structure_after_r2scan": {"lattice_angstrom": [[10.88, 0.0, 0.0], [0.0, 10.88, 0.0], [0.0, 0.0, 31.488]], "sites_fractional": [["Si", 0.9679, 0.9901, 0.4287], ["Si", 0.2514, 0.2752, 0.4313], ["Si", 0.0266, 0.5154, 0.4298], ["Si", 0.2217, 0.7287, 0.4355], ["Si", 0.5172, 0.0164, 0.4323], ["Si", 0.7281, 0.2158, 0.4269], ["Si", 0.4794, 0.4547, 0.4337], ["Si", 0.7775, 0.7728, 0.4312], ["Si", 0.1277, 0.3811, 0.3838], ["Si", 0.367, 0.1237, 0.3926], ["Si", 0.1228, 0.8766, 0.392], ["Si", 0.3784, 0.6226, 0.396], ["Si", 0.6216, 0.3659, 0.3875], ["Si", 0.8678, 0.1193, 0.382], ["Si", 0.6244, 0.8726, 0.3902], ["Si", 0.8764, 0.6229, 0.3903], ["Si", 0.9994, 0.2507, 0.3443], ["Si", 0.2484, 0.9983, 0.3471], ["Si", 0.0001, 0.75, 0.3464], ["Si", 0.2577, 0.5065, 0.3452], ["Si", 0.4933, 0.2437, 0.3455], ["Si", 0.7424, 0.9926, 0.3428], ["Si", 0.498, 0.7464, 0.3479], ["Si", 0.7489, 0.4987, 0.3467], ["Si", 0.125, 0.125, 0.3023], ["Si", 0.375, 0.375, 0.3023], ["Si", 0.125, 0.625, 0.3023], ["Si", 0.375, 0.875, 0.3023], ["Si", 0.625, 0.125, 0.3023], ["Si", 0.875, 0.375, 0.3023], ["Si", 0.625, 0.625, 0.3023], ["Si", 0.875, 0.875, 0.3023], ["Si", 0.0, 0.0, 0.2591], ["Si", 0.25, 0.25, 0.2591], ["Si", 0.0, 0.5, 0.2591], ["Si", 0.25, 0.75, 0.2591], ["Si", 0.5, 0.0, 0.2591], ["Si", 0.75, 0.25, 0.2591], ["Si", 0.5, 0.5, 0.2591], ["Si", 0.75, 0.75, 0.2591], ["Si", 0.125, 0.375, 0.2159], ["Si", 0.375, 0.125, 0.2159], ["Si", 0.125, 0.875, 0.2159], ["Si", 0.375, 0.625, 0.2159], ["Si", 0.625, 0.375, 0.2159], ["Si", 0.875, 0.125, 0.2159], ["Si", 0.625, 0.875, 0.2159], ["Si", 0.875, 0.625, 0.2159], ["Si", 0.0, 0.25, 0.1728], ["Si", 0.25, 0.0, 0.1728], ["Si", 0.0, 0.75, 0.1728], ["Si", 0.25, 0.5, 0.1728], ["Si", 0.5, 0.25, 0.1728], ["Si", 0.75, 0.0, 0.1728], ["Si", 0.5, 0.75, 0.1728], ["Si", 0.75, 0.5, 0.1728], ["Si", 0.125, 0.125, 0.1296], ["Si", 0.375, 0.375, 0.1296], ["Si", 0.125, 0.625, 0.1296], ["Si", 0.375, 0.875, 0.1296], ["Si", 0.625, 0.125, 0.1296], ["Si", 0.875, 0.375, 0.1296], ["Si", 0.625, 0.625, 0.1296], ["Si", 0.875, 0.875, 0.1296], ["Si", 0.0004, 0.9996, 0.0851], ["Si", 0.2519, 0.2505, 0.0863], ["Si", 0.9955, 0.5004, 0.0871], ["Si", 0.25, 0.7544, 0.0857], ["Si", 0.4966, 0.0006, 0.0859], ["Si", 0.7521, 0.253, 0.0857], ["Si", 0.4998, 0.4984, 0.0858], ["Si", 0.7535, 0.7497, 0.0871], ["Si", 0.1221, 0.3764, 0.046], ["Si", 0.3743, 0.1273, 0.0403], ["Si", 0.1258, 0.8765, 0.0397], ["Si", 0.3748, 0.6271, 0.0438], ["Si", 0.6292, 0.3788, 0.0411], ["Si", 0.8818, 0.1332, 0.0423], ["Si", 0.6278, 0.8746, 0.0455], ["Si", 0.8776, 0.6281, 0.0423], ["Si", 0.0241, 0.2431, 0.9982], ["Si", 0.2234, 0.0293, 0.9973], ["Si", 0.0266, 0.7232, 0.9981], ["Si", 0.2287, 0.5164, 0.0049], ["Si", 0.533, 0.2239, 0.0009], ["Si", 0.7385, 0.0174, 0.0054], ["Si", 0.5221, 0.7325, 0.0034], ["Si", 0.7297, 0.5317, 0.9994], ["O", 0.5193, 0.5264, 0.828], ["Zr", 0.6091, 0.0618, 0.5678], ["Zr", 0.6111, 0.446, 0.7231], ["O", 0.5319, 0.1782, 0.6138], ["Zr", 0.6782, 0.7417, 0.5346], ["O", 0.752, 0.3558, 0.5783], ["O", 0.241, 0.256, 0.898], ["O", 0.7343, 0.7893, 0.8941], ["O", 0.2112, 0.7154, 0.8851], ["O", 0.7478, 0.4365, 0.8686], ["O", 0.1603, 0.2485, 0.4717], ["Zr", 0.4828, 0.3391, 0.6281], ["O", 0.5073, 0.3115, 0.6939], ["O", 0.4395, 0.8062, 0.8715], ["O", 0.7831, 0.0904, 0.5971], ["Ta", 0.8907, 0.1481, 0.8346], ["Ta", 0.1506, 0.543, 0.7678], ["O", 0.2421, 0.0396, 0.6427], ["O", 0.6178, 0.2099, 0.528], ["O", 0.1303, 0.6184, 0.9854], ["O", 0.8709, 0.9728, 0.79], ["O", 0.3625, 0.3673, 0.4468], ["O", 0.6318, 0.1143, 0.99], ["O", 0.121, 0.1333, 0.9838], ["O", 0.4153, 0.7418, 0.7941], ["Ta", 0.4079, 0.9084, 0.9188], ["O", 0.8208, 0.0073, 0.8752], ["O", 0.9814, 0.3173, 0.9559], ["O", 0.8306, 0.2905, 0.656], ["O", 0.8213, 0.9705, 0.6946], ["O", 0.5713, 0.8314, 0.7189], ["O", 0.2398, 0.6458, 0.7348], ["O", 0.2644, 0.7902, 0.4812], ["Zr", 0.7565, 0.865, 0.8281], ["O", 0.4009, 0.5313, 0.8999], ["O", 0.7832, 0.52, 0.7067], ["O", 0.6243, 0.1179, 0.4442], ["O", 0.2739, 0.9797, 0.9505], ["O", 0.4967, 0.732, 0.5252], ["O", 0.6189, 0.4791, 0.6426], ["Ta", 0.9824, 0.2554, 0.4855], ["O", 0.0811, 0.8886, 0.6922], ["O", 0.6854, 0.9185, 0.5388], ["Ta", 0.8633, 0.87, 0.9152], ["Ta", 0.3824, 0.8546, 0.5202], ["O", 0.7492, 0.7045, 0.8028], ["O", 0.2095, 0.388, 0.761], ["O", 0.4983, 0.5775, 0.7231], ["O", 0.7264, 0.7009, 0.5985], ["Zr", 0.377, 0.366, 0.919], ["O", 0.9077, 0.5161, 0.6249], ["O", 0.7959, 0.9597, 0.9618], ["O", 0.8768, 0.8799, 0.4446], ["Zr", 0.4214, 0.9261, 0.8111], ["O", 0.0425, 0.0645, 0.8603], ["O", 0.3323, 0.8376, 0.6758], ["O", 0.598, 0.9374, 0.8189], ["Ta", 0.2286, 0.9706, 0.7053], ["O", 0.9644, 0.793, 0.867], ["O", 0.9466, 0.2187, 0.7836], ["O", 0.6221, 0.6314, 0.9863], ["O", 0.305, 0.8181, 0.5742], ["Ta", 0.6249, 0.3974, 0.8276], ["O", 0.121, 0.622, 0.4477], ["Ta", 0.6198, 0.3817, 0.5293], ["Zr", 0.9273, 0.4289, 0.6804], ["O", 0.5311, 0.0195, 0.9141], ["O", 0.0049, 0.5118, 0.734], ["O", 0.809, 0.2658, 0.4674], ["O", 0.5618, 0.9333, 0.6256], ["O", 0.4295, 0.0003, 0.5569], ["O", 0.5592, 0.4545, 0.4784], ["O", 0.2932, 0.4283, 0.9698], ["Zr", 0.1132, 0.2234, 0.7546], ["O", 0.4947, 0.4085, 0.5659], ["O", 0.7627, 0.2538, 0.9269], ["O", 0.5192, 0.301, 0.8702], ["O", 0.9124, 0.7611, 0.7388], ["O", 0.7068, 0.5415, 0.5432], ["O", 0.9957, 0.5261, 0.8956], ["Zr", 0.6276, 0.9679, 0.6862], ["O", 0.3095, 0.9066, 0.7539], ["O", 0.9878, 0.0831, 0.4691], ["O", 0.9668, 0.7752, 0.9538], ["O", 0.5498, 0.3219, 0.7729], ["Ta", 0.9415, 0.9254, 0.732], ["O", 0.6537, 0.1097, 0.7322], ["Zr", 0.631, 0.1757, 0.8985], ["O", 0.7209, 0.201, 0.8387], ["Ta", 0.8701, 0.231, 0.5999], ["O", 0.247, 0.1551, 0.7123], ["O", 0.7279, 0.4591, 0.7801], ["O", 0.733, 0.7144, 0.4759], ["Ta", 0.1992, 0.1286, 0.8618], ["O", 0.2122, 0.1933, 0.8097], ["Ta", 0.5002, 0.1717, 0.7376], ["Zr", 0.8497, 0.6014, 0.7657], ["O", 0.9418, 0.28, 0.8678], ["O", 0.0861, 0.0342, 0.7484], ["O", 0.063, 0.3002, 0.6952], ["Ta", 0.7439, 0.5332, 0.605], ["O", 0.4545, 0.0528, 0.6945], ["O", 0.3009, 0.338, 0.6318], ["O", 0.5041, 0.263, 0.951], ["O", 0.4593, 0.9534, 0.4749], ["Ta", 0.0667, 0.6509, 0.8637], ["Zr", 0.4102, 0.7383, 0.7289], ["Zr", 0.3753, 0.9279, 0.6182], ["O", 0.9865, 0.4284, 0.4699], ["Ta", 0.8735, 0.3912, 0.9129], ["O", 0.4322, 0.0955, 0.7852], ["Zr", 0.3763, 0.638, 0.8511], ["Zr", 0.1833, 0.2194, 0.6518], ["O", 0.2138, 0.5676, 0.8259], ["O", 0.952, 0.2543, 0.5422], ["O", 0.4624, 0.8025, 0.9615], ["O", 0.0358, 0.2041, 0.6161], ["O", 0.3171, 0.9993, 0.8636], ["O", 0.793, 0.4905, 0.9549], ["O", 0.0046, 0.6082, 0.8057]]}, "definitions": "The barrier for holes is the channel's valence edge less the insulator's, and that for electrons is the insulator's conduction edge less the channel's. By our own rule, the glass's valence edge passes over one filled level for every 20 anions, which in oxides usually puts it 0.2 to 0.7 eV under the highest, and with nitrogen can put it further. Its conduction edge passes over up to as many empty levels that are spread over fewer than ten atoms.", "run_times": ["r²SCAN and HSE06 on the channel's crystal in our DFT code (8 atoms): 26 s on 16 vCPUs (Intel Xeon).", "melt, quench and vibrations of the glass with PET-MAD, 6 runs (104 atoms): 978 to 2,252 s each on 4 vCPUs (AMD EPYC, Intel Xeon).", "r²SCAN relaxation of the glass in our DFT code, 6 runs (104 atoms): 138 to 628 s each on 16 vCPUs (AMD EPYC, Intel Xeon).", "levels of the glass in our DFT code, once with HSE06 and twice with dielectric-dependent PBE0, 6 runs (104 atoms): 210 to 450 s each on 16 vCPUs (AMD EPYC).", "melt and quench of the insulator on the channel with PET-MAD, 10 runs (208 atoms): 458 to 1,160 s each on 16 vCPUs (AMD EPYC, Intel Xeon).", "r²SCAN relaxation of the stack in our DFT code, 10 runs (208 atoms): 94 to 381 s each on 16 vCPUs (AMD EPYC, Intel Xeon)."]}